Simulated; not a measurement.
{"formula": "Ba2ZnWO6", "space_group": "Fm-3m", "property": "Seebeck coefficient against doping and temperature", "of": {"carriers": "holes"}, "method": {"name": "Boltzmann equation at a constant relaxation time, on r²SCAN's bands with spin–orbit coupling", "program": "The DFT code and BoltzTraP2 26.3.1"}, "notes": ["BoltzTraP2 interpolated the bands from 86 k-points that symmetry leaves distinct, and misses further points near the edges by about 2 meV.", "Each mass is that of one parabolic band with as many holes and the same conductivity or Seebeck coefficient.", "While one sign of carrier conducts, the coefficient depends on how the relaxation time changes with energy, and not on its length. The second set of values has scattering in proportion to the density of states, which in doped crystals missed measurements by more, nearly always falling short, and sometimes had the wrong sign.", "Doping only moves the Fermi level in the static crystal's bands, which is crude at 10²¹ per cm³. Phonon drag and polarons are left out, and whether the crystal can be so doped or so heated isn't calculated.", "The remaining notes are on the crystal's structure and ground state.", "In a wide-gap oxide of Ti, V, Nb, Ta, Mo or W, the gap in r²SCAN is typically 0 to 15% below the measured edge of absorption, by our tests."], "caution": "Some of these results are doubtful; see the notes after them.", "values": {"net_doping_per_cm3": [1e+18, 1e+19, 1e+20, 1e+21], "seebeck_coefficient_microvolt_per_K": {"300 K": [723, 525, 331, 150], "600 K": [810, 611, 413, 220], "900 K": [854, 655, 457, 261]}, "seebeck_coefficient_with_scattering_by_density_of_states_microvolt_per_K": {"300 K": [603, 406, 222, 93], "600 K": [734, 536, 340, 159], "900 K": [796, 598, 400, 209]}, "conductivity_over_relaxation_time_1e18_per_ohm_m_s": {"300 K": [0.025, 0.25, 2.5, 23], "600 K": [0.019, 0.19, 1.9, 18], "900 K": [0.015, 0.15, 1.5, 15]}, "fermi_level_below_the_valence_band_top_eV": {"300 K": [-0.14, -0.08, -0.02, 0.06], "600 K": [-0.35, -0.23, -0.11, 0.01], "900 K": [-0.59, -0.41, -0.23, -0.05]}, "conductivity_mass_in_electron_masses": {"300 K": [1.1, 1.1, 1.1, 1.2], "600 K": [1.5, 1.5, 1.5, 1.6], "900 K": [1.8, 1.8, 1.8, 1.9]}, "seebeck_mass_in_electron_masses": {"300 K": [5.9, 5.9, 6.1, 6.1], "600 K": [5.8, 5.8, 5.8, 5.7], "900 K": [5.4, 5.4, 5.4, 5.3]}, "highest_power_factor_over_relaxation_time_1e10_W_per_m_K2_s": {"300 K": 53, "600 K": 87, "900 K": 100}, "doping_at_that_power_factor_per_cm3": {"300 K": 9e+20, "600 K": 1e+21, "900 K": 1e+21}, "seebeck_coefficient_at_that_power_factor_microvolt_per_K": {"300 K": 162, "600 K": 220, "900 K": 261}, "gap_of_these_bands_eV": 3.35}, "structure": {"cell": {"a": 8.126}, "sites": [["Ba", "8c", 0.25, 0.25, 0.25], ["Zn", "4a", 0, 0, 0], ["W", "4b", 0.5, 0.5, 0.5], ["O", "24e", 0.2627, 0, 0]], "relaxed_in": "r²SCAN", "starting_structure": "a calculated one from the Materials Project"}, "ground_state": {"method": "r²SCAN", "program": "dft", "energy_above_hull_meV_per_atom": 0, "magnetic_order": "none"}, "notes_on_the_results": {"notes": ["The bands have a gap of 3.35 eV, against a gap of 3.43 eV without spin–orbit coupling.", "Within 0.3 eV of their top, the valence bands have maxima at L (4 valleys), at Γ (one valley, shared by 2 bands, 0.11 eV lower), at Γ (one valley, 0.13 eV lower) and at L (4 valleys, 0.15 eV lower). Valleys with a barrier of under 15 meV between them count as one.", "The highest power factor is sought among the dopings of 10¹⁷ to 10²¹ per cm³ that give the coefficient the carriers' own sign, and leave the Fermi level within 0.5 eV of the gap. At 600 and 900 K it is still rising at one of those limits."], "on_the_method": {"known_error": "In our only tests with gaps over 1 eV in r²SCAN, on three oxides and TiCoSb, whose gaps reach 2.2 eV, it fell short of all 14 measured coefficients, typically by a third."}}, "run_times": {"this_property": ["r²SCAN+SOC single point with band energies, 2 runs (10 atoms, 4×4×4 k-mesh): 11 s (bands at 3 k-points) and 20 s (bands at 20 k-points) on 4 vCPUs.", "r²SCAN+SOC single point with band energies (10 atoms, 4×4×4 k-mesh, bands at 103 k-points): 16 s on 16 vCPUs (AMD EPYC).", "BoltzTraP2, band interpolation and Boltzmann transport (10 atoms, 11 bands, 86 irreducible k-points): 10 s on 4 vCPUs (AMD EPYC).", "BoltzTraP2, band interpolation and search for valleys (10 atoms, 11 bands, 86 irreducible k-points): 4 s on 4 vCPUs (AMD EPYC).", "Together these used 7.3 vCPU-minutes."]}}